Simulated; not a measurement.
{"formula": "Ca3In2Si3O12", "space_group": "Ia-3d", "property": "point defect", "of": {"defect": "Sn on In's site"}, "method": {"name": "HSE06 supercell at one k-point, with the atoms held where r²SCAN left them after a search in PBEsol, and corrected for its size", "program": "VASP 6.6.1, with our DFT code for the band gap and the permittivities, and pydefect 0.10.1 for the correction"}, "notes": ["Charges from +1 to −1 were calculated, in a supercell of 80 atoms whose images lie 10.7 Å apart. There, at one mean-value k-point, away from Γ, VASP relaxed ten defect structures with PBEsol, and then, with r²SCAN, the best at each charge that the defect held. A relaxation stops, often at its first step in the second functional, once it is predicted to gain under 4 meV more in the first or 8 meV in the second, and that gain is counted. One that runs out of steps may have up to 50 meV left. The size correction (after Kumagai and Oba) uses a static permittivity of 9.6.", "Only the nearest neighbours are listed, so longer bonds may be left out.", "The remaining notes are on the crystal's structure and ground state.", "The gap in r²SCAN is typically 20 to 30% too narrow, by our tests."], "caution": "Some of these results are doubtful; see the notes after them.", "values": {"host_band_gap_eV": 5.66, "stable_charges": null, "transition_levels": [{"charges": "+1/-1", "above_valence_band_eV": null, "below_conduction_band_eV": null}]}, "structure": {"cell": {"a": 12.331}, "sites": [["Ca", "24c", 0.125, 0, 0.25], ["In", "16a", 0, 0, 0], ["Si", "24d", 0.375, 0, 0.25], ["O", "96h", 0.0404, 0.0528, 0.6611]], "relaxed_in": "r²SCAN", "starting_structure": "a calculated one from the Materials Project"}, "ground_state": {"method": "r²SCAN", "program": "our DFT code", "energy_above_hull_meV_per_atom": 0, "magnetic_order": "none"}, "notes_on_the_results": {"notes": ["VASP then ran HSE06 on three of the defect's structures and on the perfect cell, with the atoms held. Those are the states that were stable in r²SCAN or might become so, and the hybrid hasn't tested any other charge. The valence-band top is the perfect cell's highest level, moved by r²SCAN's step from its k-point to the true top, and the gap of 5.7 eV is HSE06's by our DFT code.", "As the Fermi level rises through the gap, the defect's charge seems to go from +1 to −1. (+1/−1) isn't settled: at a charge of 0, the study in r²SCAN, with self-interaction taken out, traps its electron, and the hybrid binds it less than that study does, and by under 0.6 eV if at all, on a structure from that study. Whatever that state's energy, the charges +1 and −1 cross 4.81 eV above the valence-band top and 0.85 eV below the conduction-band bottom, so the donor level is at least that deep. The charge of −1 may not be stable at all, since the state at a charge of 0 may lie lower.", "Counting from the valence-band top, the study from r²SCAN's energies, in the same gap, has (+1/0) at 4.41 eV; (0/−1) unsettled at 5.26 eV. That study's energy at a charge of 0 isn't plain r²SCAN's, whose self-interaction tends to spread a carrier. The trapped electron's energy is taken from its orbital, as calculated in the same structure without that carrier. Not all of that study's levels are settled.", "At a charge of +1, it has 6 O at 2.07 Å, where In had 6 O at 2.15 Å. At a charge of −1, it has 6 O at 2.37 Å, where In had 6 O at 2.15 Å.", "With self-interaction taken out, the study in r²SCAN traps an electron 1.26 eV from the conduction-band bottom, at a charge of 0. Methods can differ by half an eV or more on such a carrier, even on one structure.", "These further numbers aren't settled. A state at a charge of 0 isn't counted, since a carrier is bound less than in r²SCAN with its self-interaction taken out. If it is counted, then by HSE06's own states, at +1, 0 and −1, the metastable (+1/0) lies 0.56 eV below the conduction-band bottom.", "HSE06 often makes so wide a gap too narrow, by a few tenths of an eV or, in the widest, by over 2 eV, so levels may lie further from one edge or both than is given, and one just inside the true gap may be missed."], "on_the_method": {"known_error": "Twenty donors' levels were 0.13 eV from measured ones on average, but the eight deeper than 0.1 eV were 0.3 off and the worst 1.2."}}, "run_times": {"this_property": ["Our DFT code, r²SCAN single point (80 atoms, 3×3×3 k-mesh): 11 s on 16 vCPUs (AMD EPYC).", "Our DFT code, HSE06 single point (80 atoms, 2×2×2 k-mesh): 2.9 min on 32 vCPUs (AMD EPYC).", "Our DFT code, r²SCAN single point with band energies (80 atoms, 3×3×3 k-mesh, bands at 4 k-points): 12 s on 16 vCPUs (AMD EPYC).", "Our DFT code, r²SCAN DFPT Γ-point phonons, permittivity and Born charges with their ground state (80 atoms, 3×3×3 k-mesh, further k-points of its own for the field's response): 5.4 min on 16 vCPUs (AMD EPYC).", "pydefect, finite-size charge corrections, 16 runs: 2 to 3 s each on 4 vCPUs (AMD EPYC), summing to 34 s.", "Its runs, timed or not, include those on the perfect crystal, and the semilocal search for the defect's structures."]}}